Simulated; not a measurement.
{"formula": "BaCa2Si3O9", "space_group": "P-1", "property": "point defect", "of": {"defect": "O vacancy", "site": ["O", "2i", 0.2275, 0.601, 0.8755]}, "method": {"name": "HSE06 supercell at one k-point, with the atoms held where r²SCAN left them after a search in PBEsol, and corrected for its size", "program": "VASP 6.6.1, with our DFT code for the band gap and the permittivities, and pydefect 0.10.1 for the correction", "known_error": "Seven anion vacancies' levels were 0.5 eV from measured ones on average."}, "notes": ["Only the nearest neighbours are listed, so longer bonds may be left out.", "The remaining notes are on the crystal's structure and ground state.", "The gap in r²SCAN is typically 20 to 30% too narrow, by our tests."], "caution": "Some of these results are doubtful; see the notes after them.", "values": {"host_band_gap_eV": 6.51, "stable_charges": [2, 0, -1], "transition_levels": [{"charges": "+2/0", "above_valence_band_eV": 2.66, "below_conduction_band_eV": 3.86}, {"charges": "0/-1", "above_valence_band_eV": 6.31, "below_conduction_band_eV": 0.2}]}, "structure": {"cell": {"a": 6.693, "b": 6.759, "c": 9.622, "alpha": 88.28, "beta": 69.79, "gamma": 77.73}, "sites": [["Ba", "2i", 0.1691, 0.4515, 0.1514], ["Ca", "2i", 0.2261, 0.9379, 0.8277], ["Ca", "2i", 0.2749, 0.2208, 0.4891], ["Si", "2i", 0.2306, 0.7351, 0.4809], ["Si", "2i", 0.2917, 0.9413, 0.1951], ["Si", "2i", 0.3766, 0.4036, 0.7764], ["O", "2i", 0.0385, 0.6407, 0.5866], ["O", "2i", 0.138, 0.8618, 0.3548], ["O", "2i", 0.1534, 0.0087, 0.0892], ["O", "2i", 0.2275, 0.601, 0.8755], ["O", "2i", 0.2337, 0.2669, 0.7366], ["O", "2i", 0.337, 0.8729, 0.5557], ["O", "2i", 0.4001, 0.1134, 0.2328], ["O", "2i", 0.4252, 0.5454, 0.3722], ["O", "2i", 0.4826, 0.7298, 0.1242]], "relaxed_in": "r²SCAN", "starting_structure": "a measured one from the Crystallography Open Database"}, "ground_state": {"method": "r²SCAN", "program": "our DFT code", "energy_above_hull_meV_per_atom": 0, "magnetic_order": "none"}, "notes_on_the_results": {"notes": ["Charges from +2 to −2 were calculated, in a supercell of 90 atoms whose images lie 10.5 Å apart. There, at one mean-value k-point, away from Γ, VASP relaxed 13 defect structures with PBEsol, and then, with r²SCAN, the best at each charge that the defect held. A relaxation stops, often at its first step in the second functional, once it is predicted to gain under 4 meV more in the first or 8 meV in the second, and that gain is counted. One that runs out of steps may have up to 50 meV left. The size correction (after Kumagai and Oba) uses a static permittivity of 8.8 to 12.1 by axis. Of three sites it is on the one that is lowest at a charge of +2, by 0.35 and 0.81 eV in PBEsol. Its other charges were started only there, and on another site its levels may differ. Of the nine sites that O has, only three were calculated.", "VASP then ran HSE06 on five of the defect's structures and on the perfect cell, with the atoms held. Those are the states that were stable in r²SCAN or might become so, and the hybrid hasn't tested any other charge. The valence-band top is the perfect cell's highest level, moved by r²SCAN's step from its k-point to the true top, and the gap of 6.5 eV is HSE06's by our DFT code.", "As the Fermi level rises through the gap, the defect's charge goes from +2 to 0, then −1. (+2/0) lies 2.66 eV above the valence-band top and 3.86 eV below the conduction-band bottom. It takes more than one electron at once (negative U), and there the charge +1 lies 0.18 eV higher. (0/−1) lies 6.31 eV above the valence-band top and 0.20 eV below the conduction-band bottom.", "Counting from the valence-band top, the study from r²SCAN's energies, in the same gap, has (+2/0) at 2.55 eV; (0/−1) at 6.23 eV.", "At a charge of +2, one O atom nearby moves 1.0 Å, to lie between two empty sites, and then has 1 Si at 1.55 Å, while 2 other O atoms move 0.7 to 0.9 Å. At a charge of 0, its nearest Si (at first 1.59 Å away) moves about 0.2 Å inwards. At a charge of −1, with one unpaired electron and 56% of the atoms' spin on two Ba, its nearest Si (at first 1.59 Å away) moves about 0.2 Å inwards.", "HSE06 often makes so wide a gap too narrow, by a few tenths of an eV or, in the widest, by over 2 eV, so levels may lie further from one edge or both than is given, and one just inside the true gap may be missed."]}, "run_times": {"this_property": ["Our DFT code, r²SCAN single point (30 atoms, 24 k-points): 13 s on 4 vCPUs (AMD EPYC).", "Our DFT code, HSE06 single point with band energies (30 atoms, 18 k-points, bands at 3 k-points): 3.0 min on 16 vCPUs (AMD EPYC).", "Our DFT code, r²SCAN single point with band energies (30 atoms, 60 k-points, bands at 4 k-points): 13 s on 16 vCPUs (AMD EPYC).", "Our DFT code, r²SCAN DFPT Γ-point phonons, permittivity and Born charges with their ground state (30 atoms, 24 k-points, further k-points of its own for the field's response): 80 s on 16 vCPUs (AMD EPYC).", "pydefect, finite-size charge corrections, 19 runs: 2 to 3 s each on 4 vCPUs, summing to 49 s.", "Its runs, timed or not, include those on the perfect crystal, and the semilocal search for the defect's structures."]}}